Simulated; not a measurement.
{"material": "amorphous SiO₂/largely crystalline HfO₂ with an oxide layer of 75% Li and 25% Al", "family": "dipole layers between amorphous silica and largely crystalline hafnia", "design": {"dopant": "Al", "codopant": "Li", "share": 75}, "added_cations_1e14_per_cm2": {"Al": 1.81, "Li": 5.44}, "method": "Learned potentials made this structure. NEP89 quenched the two films, and PET-MAD relaxed them, and then, with every mass set to 25 u, melted the middle of the stack at 5000 K, held it at 3200 K for 4.5 ps, cooled it to 1400 K in 9 ps and then to 100 K, and relaxed it. r²SCAN at 500 eV (PAW, Γ point, dipole correction) then relaxed it for up to 12 steps, towards 0.12 eV/Å. Atoms tagged 0 stayed where the potentials put them, and those tagged 2 moved as one body. The undoped stacks' and crystalline oxides' values were calculated beforehand in the DFT code, with the same PAW files. A threshold shift is the vacuum step of a blank, which is the same stack with a layer of HfO₂, less this stack's.", "check_against_measurements": "This method missed its check: for six elements, differences between mean shifts were 0.32 V off, where 0.25 was allowed and predicting no change gives 0.44. That supports a large change's direction, and not its size. The other quantities are unchecked. Measured with Al alone, in other stacks: +40 mV for each 10¹⁴/cm² (Suarez-Segovia et al., IEEE Electron Device Letters), and +0.12 V for 0.56 nm of its oxide (Zheng et al., IEEE Transactions on Electron Devices, 2022). No measured shift was compared for Li.", "limits": "There is no silicon channel, gate metal or fixed charge, and the layer was put at the interface by hand. The potentials have no explicit long-range electrostatics. PET-MAD's energies favour large dipoles more than r²SCAN's do, so it probably exaggerates differences between layers. The slab's free faces can set its gap. The melt's height is fixed by an assumed volume for each oxide, which the added thickness mostly repeats.", "note": "This is one small glass. Its step scatters from glass to glass by 0.6 to 1.2 V, depending on the layer, so only the mean of many is a prediction. A state's shares are as the DFT code divides it among the atoms, and another division would give other shares.", "zero_of_the_shifts": "The blank only adds HfO₂ to HfO₂, which should shift nothing, yet its vacuum step lies 0.26 ± 0.05 V from that of the stack with no layer, for an unknown cause. So the zero of these shifts is unsure by about that much, and those from the blank were mostly more negative than the measured ones.", "threshold_shift_of_all_cells_V": {"mean": -0.633, "standard_error": 0.081, "cells": 126, "mean_from_the_stack_with_no_layer": -0.372}, "r2SCAN": {"vacuum_step_hafnia_less_silica_eV": -0.158, "slab_gap_eV": 4.315, "highest_filled_state_shares": {"Si": 0.0, "O": 0.95, "Hf": 0.05, "Li": 0.0, "Al": 0.0}, "lowest_empty_state_shares": {"Si": 0.37, "O": 0.62, "Hf": 0.01, "Li": 0.01, "Al": 0.0}, "threshold_shift_V": -0.463, "largest_force_left_eV_per_angstrom": 0.077, "dopants": {"Al": {"effective_coordination_number": 5.13, "oxygen_bond_angstrom": 1.891, "share_of_its_oxygens_on_Si": 0.18, "share_of_its_oxygens_on_Hf": 0.82}, "Li": {"effective_coordination_number": 3.34, "oxygen_bond_angstrom": 1.976, "share_of_its_oxygens_on_Si": 0.58, "share_of_its_oxygens_on_Hf": 0.68}}, "Si_O_Si_bridges": 42, "oxygens_on_one_Si": 12, "O_O_bonds": 0}, "structure_from_the_learned_potentials": {"cell_angstrom": [10.5, 10.5, 28.0], "elements": "Si O O Si Si O O O O Si O O O Si O Si O Si O O O O Si O Si Si Si Si O O Si O O O Si Si Si Si O O O O Si O O O Si O O O O O O O O Si O O O O O O O O O Si O Si O Si O Si O O O Hf O O Hf O Hf Hf Hf O O Hf Hf O Hf O O O Hf O Hf O O O O O Hf Hf O O Hf O Hf O O O O O O Hf Hf O O Hf O O O O O Hf O Hf O O O Hf O Hf O O O Hf Hf O O Hf O O O O O Li Li Li Al O O Li Al O Li O Li O", "tags": "01111010111010101101110001110011001101001000010100111111110111100010000121221121212121122221121111212221221111211112212212112222221221121211212111111111111111", "positions_angstrom": [[6.169, 8.598, 8.64], [0.421, 10.07, 12.172], [9.803, 3.05, 10.062], [9.609, 9.866, 11.139], [7.534, 5.352, 11.357], [3.147, 6.063, 6.881], [1.367, 6.714, 11.758], [7.966, 6.501, 6.138], [5.55, 8.177, 10.046], [7.983, 9.605, 13.621], [8.956, 4.859, 12.103], [3.481, 0.656, 8.301], [6.238, 5.435, 12.326], [1.668, 5.991, 7.571], [7.627, 8.205, 14.23], [1.436, 3.488, 6.272], [4.558, 9.397, 14.641], [0.418, 9.657, 13.831], [7.749, 8.847, 8.832], [0.446, 7.998, 13.907], [5.116, 1.17, 10.307], [3.015, 8.487, 10.76], [9.06, 3.06, 6.618], [9.16, 4.525, 7.262], [2.323, 1.757, 8.489], [8.834, 3.333, 11.352], [5.519, 4.093, 12.99], [2.374, 6.949, 10.535], [2.502, 4.258, 5.259], [5.231, 5.897, 5.481], [8.659, 7.718, 9.592], [7.441, 3.886, 10.601], [0.892, 1.212, 9.01], [1.892, 6.64, 9.051], [4.496, 7.744, 11.136], [0.794, 3.98, 14.596], [6.396, 6.218, 6.625], [4.496, 7.84, 14.174], [6.425, 4.864, 7.562], [9.197, 1.808, 7.651], [9.424, 10.112, 14.37], [5.918, 7.503, 7.481], [6.14, 3.351, 6.985], [2.119, 2.193, 6.936], [5.834, 2.175, 8.055], [2.981, 2.649, 9.745], [3.899, 4.96, 5.908], [5.011, 8.021, 12.604], [10.445, 3.09, 5.677], [4.702, 3.563, 6.236], [2.952, 7.172, 13.968], [3.172, 1.083, 11.98], [8.914, 2.189, 12.457], [6.761, 3.34, 13.742], [3.836, 6.264, 10.847], [3.944, 2.095, 11.017], [4.735, 3.264, 11.818], [9.251, 0.535, 10.083], [7.493, 2.953, 6.103], [0.696, 5.441, 13.809], [7.805, 6.752, 10.606], [9.899, 8.498, 10.292], [1.558, 10.322, 14.679], [9.209, 6.753, 8.469], [0.376, 6.528, 6.651], [5.028, 0.92, 8.719], [8.34, 9.488, 12.038], [9.854, 1.72, 9.134], [5.696, 10.062, 8.219], [9.309, 6.097, 7.021], [1.32, 4.409, 7.632], [1.475, 6.81, 13.39], [7.161, 10.255, 20.923], [5.424, 1.144, 17.981], [1.907, 2.519, 22.689], [5.411, 3.891, 21.214], [8.677, 6.222, 15.636], [3.489, 9.261, 17.095], [3.663, 6.474, 22.316], [3.87, 6.127, 17.885], [1.911, 3.889, 21.216], [8.101, 2.118, 14.393], [8.91, 9.141, 21.216], [3.114, 1.255, 16.633], [5.414, 5.329, 22.74], [7.1, 2.436, 18.473], [1.675, 10.321, 17.307], [7.159, 7.729, 20.732], [0.163, 6.476, 22.316], [0.158, 7.728, 20.732], [8.911, 7.77, 22.689], [5.416, 8.579, 19.054], [4.782, 0.169, 16.211], [5.413, 0.079, 22.739], [2.141, 5.052, 17.642], [1.869, 1.22, 18.793], [9.159, 6.663, 18.531], [8.789, 3.707, 19.119], [1.908, 7.769, 22.691], [0.087, 4.159, 17.459], [1.91, 9.14, 21.218], [7.163, 6.476, 22.315], [3.656, 7.728, 20.733], [3.816, 3.663, 17.101], [0.161, 1.226, 22.314], [0.161, 10.253, 20.926], [0.062, 2.443, 18.59], [6.828, 6.329, 17.394], [0.088, 1.106, 16.98], [1.764, 9.053, 19.074], [0.157, 2.477, 20.73], [1.784, 2.834, 14.011], [1.421, 6.773, 18.247], [8.727, 5.077, 17.343], [7.313, 7.792, 18.62], [8.911, 0.079, 22.74], [3.654, 2.477, 20.73], [3.487, 3.05, 15.206], [0.163, 5.005, 20.926], [1.912, 0.078, 22.74], [2.028, 3.698, 19.104], [5.408, 2.52, 22.685], [1.873, 4.497, 15.727], [3.514, 7.885, 18.596], [1.914, 5.328, 22.741], [3.661, 1.226, 22.314], [8.908, 2.52, 22.685], [3.661, 5.004, 20.926], [5.409, 7.77, 22.688], [8.911, 3.891, 21.214], [7.276, 3.72, 17.0], [7.162, 1.227, 22.312], [3.66, 10.253, 20.926], [8.78, 1.214, 18.74], [9.757, 3.499, 14.791], [5.41, 9.141, 21.215], [3.721, 2.276, 18.579], [7.156, 2.48, 20.729], [5.412, 3.51, 19.137], [8.931, 10.35, 17.26], [8.912, 5.329, 22.74], [8.964, 9.064, 19.082], [7.162, 5.006, 20.924], [4.77, 1.578, 14.802], [7.483, 8.814, 16.838], [9.92, 7.682, 15.643], [9.126, 5.319, 14.004], [5.115, 0.364, 13.338], [7.129, 7.268, 15.697], [7.804, 1.18, 16.222], [7.055, 0.409, 13.767], [5.41, 4.956, 17.544], [0.068, 7.87, 18.754], [0.048, 8.946, 17.08], [2.044, 1.157, 13.39], [4.426, 4.398, 14.126], [2.262, 10.175, 11.196], [5.452, 6.989, 15.122]]}, "structure_after_r2SCAN": {"cell_angstrom": [10.5, 10.5, 28.0], "elements": "Si O O Si Si O O O O Si O O O Si O Si O Si O O O O Si O Si Si Si Si O O Si O O O Si Si Si Si O O O O Si O O O Si O O O O O O O O Si O O O O O O O O O Si O Si O Si O Si O O O Hf O O Hf O Hf Hf Hf O O Hf Hf O Hf O O O Hf O Hf O O O O O Hf Hf O O Hf O Hf O O O O O O Hf Hf O O Hf O O O O O Hf O Hf O O O Hf O Hf O O O Hf Hf O O Hf O O O O O Li Li Li Al O O Li Al O Li O Li O", "tags": "01111010111010101101110001110011001101001000010100111111110111100010000121221121212121122221121111212221221111211112212212112222221221121211212111111111111111", "positions_angstrom": [[6.169, 8.598, 8.64], [0.152, 10.285, 12.149], [9.719, 3.07, 10.024], [9.405, 9.931, 11.092], [7.334, 5.394, 11.213], [3.147, 6.063, 6.881], [1.076, 7.007, 11.667], [7.966, 6.501, 6.138], [5.449, 8.18, 10.013], [7.532, 9.853, 13.407], [8.716, 4.883, 11.997], [3.481, 0.656, 8.301], [6.01, 5.578, 12.125], [1.668, 5.991, 7.571], [7.146, 8.508, 14.104], [1.436, 3.488, 6.272], [4.059, 9.73, 14.587], [-0.03, 9.96, 13.803], [7.749, 8.847, 8.832], [0.009, 8.303, 13.849], [5.031, 1.211, 10.306], [2.857, 8.65, 10.584], [9.06, 3.06, 6.618], [9.16, 4.525, 7.262], [2.323, 1.757, 8.489], [8.622, 3.383, 11.206], [5.215, 4.316, 12.87], [2.203, 7.108, 10.536], [2.502, 4.258, 5.259], [5.231, 5.897, 5.481], [8.64, 7.72, 9.582], [7.277, 3.967, 10.388], [0.892, 1.212, 9.01], [1.892, 6.64, 9.051], [4.317, 7.928, 11.092], [0.329, 4.246, 14.36], [6.396, 6.218, 6.625], [4.038, 8.191, 14.089], [6.425, 4.864, 7.562], [9.197, 1.808, 7.651], [8.94, 10.433, 14.191], [5.918, 7.503, 7.481], [6.14, 3.351, 6.985], [2.119, 2.193, 6.936], [5.834, 2.175, 8.055], [2.937, 2.718, 9.671], [3.899, 4.96, 5.908], [4.667, 8.393, 12.56], [10.445, 3.09, 5.677], [4.702, 3.563, 6.236], [2.506, 7.527, 13.867], [3.008, 1.188, 11.927], [8.569, 2.217, 12.273], [6.436, 3.599, 13.662], [3.625, 6.437, 11.002], [3.842, 2.158, 10.963], [4.558, 3.389, 11.706], [9.151, 0.543, 9.973], [7.493, 2.953, 6.103], [0.237, 5.764, 13.676], [7.698, 6.796, 10.521], [9.816, 8.541, 10.332], [1.029, 10.688, 14.709], [9.209, 6.753, 8.469], [0.376, 6.528, 6.651], [5.028, 0.92, 8.719], [8.068, 9.581, 11.889], [9.854, 1.72, 9.134], [5.696, 10.062, 8.219], [9.309, 6.097, 7.021], [1.32, 4.409, 7.632], [1.039, 7.123, 13.298], [6.45, 10.747, 20.762], [4.785, 1.598, 17.88], [1.196, 3.011, 22.528], [4.7, 4.383, 21.052], [8.11, 6.551, 15.518], [2.824, 9.716, 16.954], [2.952, 6.966, 22.155], [3.189, 6.602, 17.698], [1.2, 4.381, 21.055], [7.713, 2.271, 14.196], [8.199, 9.633, 21.055], [2.532, 1.713, 16.483], [4.702, 5.821, 22.579], [6.397, 2.909, 18.383], [1.017, 10.788, 17.089], [6.448, 8.221, 20.571], [-0.548, 6.968, 22.155], [-0.553, 8.22, 20.571], [8.2, 8.262, 22.528], [4.717, 9.048, 18.878], [4.204, 0.564, 16.136], [4.702, 0.571, 22.578], [1.488, 5.491, 17.45], [1.182, 1.704, 18.584], [8.49, 7.137, 18.416], [8.112, 4.178, 18.985], [1.197, 8.261, 22.53], [-0.582, 4.581, 17.282], [1.199, 9.632, 21.056], [6.452, 6.968, 22.154], [2.944, 8.22, 20.572], [3.242, 4.126, 16.939], [-0.55, 1.718, 22.153], [-0.55, 10.746, 20.765], [-0.623, 2.883, 18.411], [6.206, 6.72, 17.292], [-0.611, 1.529, 16.8], [1.047, 9.508, 18.896], [-0.554, 2.969, 20.569], [1.396, 3.182, 13.738], [0.725, 7.207, 18.028], [8.057, 5.502, 17.281], [6.62, 8.233, 18.473], [8.2, 0.571, 22.578], [2.943, 2.969, 20.569], [3.024, 3.443, 15.058], [-0.548, 5.497, 20.766], [1.2, 0.57, 22.579], [1.37, 4.183, 18.927], [4.697, 3.013, 22.524], [1.299, 4.72, 15.585], [2.813, 8.342, 18.441], [1.203, 5.82, 22.58], [2.95, 1.719, 22.153], [8.197, 3.013, 22.524], [2.95, 5.496, 20.765], [4.698, 8.262, 22.527], [8.2, 4.383, 21.053], [6.643, 4.107, 16.872], [6.451, 1.719, 22.151], [2.949, 10.745, 20.765], [8.084, 1.69, 18.538], [9.324, 3.704, 14.539], [4.699, 9.633, 21.054], [3.05, 2.756, 18.415], [6.445, 2.972, 20.568], [4.714, 4.0, 18.993], [8.264, 10.749, 17.121], [8.201, 5.821, 22.578], [8.248, 9.542, 18.922], [6.451, 5.498, 20.763], [4.243, 1.906, 14.673], [6.816, 9.195, 16.674], [9.369, 7.991, 15.547], [8.555, 5.496, 13.965], [4.637, 0.612, 13.261], [6.591, 7.628, 15.573], [7.134, 1.427, 15.948], [6.593, 0.648, 13.422], [4.727, 5.438, 17.378], [-0.597, 8.329, 18.592], [-0.624, 9.367, 16.909], [1.731, 1.427, 13.274], [4.053, 4.694, 13.908], [2.056, 10.29, 11.16], [4.946, 7.276, 15.01]]}, "run_times": ["melt and quench of 2 cells with the learned potential PET-MAD, 64 runs (158 atoms): 1,994 to 8,509 s each on 4 vCPUs (AMD EPYC, Intel Xeon).", "r²SCAN relaxation, 126 runs (158 atoms): 89 to 1,089 s each on 16 vCPUs (AMD EPYC, Intel Xeon).", "HSE06 single point, 4 runs (158 atoms): 384 to 628 s each on 16 vCPUs (AMD EPYC, Intel Xeon)."]}